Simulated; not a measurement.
{"formula": "VCoNiZn", "space_group": "P4mm", "property": "magnetic ordering temperature, exchange couplings and magnons", "method": {"name": "r²SCAN linear response, with a classical Monte Carlo", "program": "The DFT code and UppASD 6.0.2"}, "notes": ["These values belong to the calculated collinear order, which may well not be the real one, and another order would have others.", "The spins are turned slightly, with all the electrons free to relax, and the energy is mapped on E = −Σ J e·e over pairs of unit vectors, so a positive J favours parallel spins.", "The Curie–Weiss temperature is much rougher than an ordering temperature, and can have the wrong sign where couplings compete.", "A coupling's neighbours are the number of such pairs that an atom of its first site has, on average.", "The remaining notes are on the crystal's structure and ground state.", "r²SCAN puts the magnetic metals Cr, Fe and Co too low in energy beside many of their compounds, so one that has been made can seem unstable, most of all where that element is among its competing phases.", "r²SCAN can give a metal moments that are too large, or that the real one lacks, and can choose the wrong order."], "caution": "Some of these results are doubtful; see the notes after them.", "values": {"curie_temperature_K": 179, "mean_field_temperature_K": 205, "curie_weiss_temperature_K": 181, "model_keeps_the_order": true, "magnon_bandwidth_meV": 186, "mean_spins_with_what_they_induce_μB": {"V": 0.66, "Co": 1.49}, "chief_couplings": [{"pair": "V–Co", "distance_Å": 2.44, "neighbours": 4, "J_meV": 2.38}, {"pair": "V–Co", "distance_Å": 4.75, "neighbours": 8, "J_meV": 0.78}, {"pair": "V–Co", "distance_Å": 4.82, "neighbours": 4, "J_meV": 6.64}, {"pair": "V–V", "distance_Å": 2.88, "neighbours": 4, "J_meV": 0.3}, {"pair": "V–V", "distance_Å": 4.08, "neighbours": 4, "J_meV": 0.74}, {"pair": "Co–Co", "distance_Å": 2.88, "neighbours": 4, "J_meV": -3.04}, {"pair": "Co–Co", "distance_Å": 4.08, "neighbours": 4, "J_meV": -1.58}, {"pair": "Co–Co", "distance_Å": 5.7, "neighbours": 2, "J_meV": 1.67}, {"pair": "Co–Co", "distance_Å": 5.77, "neighbours": 4, "J_meV": 3.18}]}, "structure": {"cell": {"a": 2.883, "c": 5.701}, "sites": [["V", "1a", 0, 0, 0], ["Co", "1b", 0.5, 0.5, 0.2346], ["Ni", "1b", 0.5, 0.5, 0.7523], ["Zn", "1a", 0, 0, 0.4955]], "relaxed_in": "r²SCAN", "starting_structure": "a calculated one from the Alexandria database"}, "ground_state": {"method": "r²SCAN", "program": "dft", "energy_above_hull_meV_per_atom": 54, "magnetic_order": "ferromagnetic"}, "notes_on_the_results": {"notes": ["In this calculation it is a metal. The moment on Ni (0.41 μB) counts as induced, and not as a spin. Induced moments are by Hirshfeld's partitioning.", "All of one atom's couplings add up to: V +44.0, Co +60.6 meV. The model fades them out between 12 and 24 Å, and each sum is of the faded ones, though the chief couplings are given whole. Couplings that aren't listed change these sums markedly.", "In the model this order is stable against every small turn, so no spiral, canting or other order lies lower.", "Pairs with the small moments of V carry 66% of the couplings. Such moments change their size as they turn, which the model leaves out, so the temperatures are rough.", "The magnons are from linear spin-wave theory without anisotropy, and the stiffness D of ħω = Dq² is 413 meV Å², the geometric mean of three principal values that run from 320 to 710. That is an exchange stiffness A of 7.5 pJ/m. But the long waves depend too much on distant couplings for that to be given as a value. The higher magnons would be broadened by the electrons' spin flips.", "The response is on a k-mesh of 1,728 points, with a smearing of 0.1 eV.", "A metal's distant couplings converge slowly. In our test on 142 metals of up to 16 atoms, by the force theorem, a k-mesh 1.5 times as fine, with the couplings faded out by 36 Å, changed the mean-field temperature by a median 1%. It changed those stiffnesses and magnon speeds that we would give as values by a median 3%, and one in ten by over 14%, and it reversed the order's stability against small turns in 9 of the metals.", "The remaining notes are on the crystal's structure and ground state.", "The crystal's relaxation moved far from the starting structure."]}, "run_times": {"this_property": ["r²SCAN single point (4 atoms, 294 k-points, spin-polarised, light settings): 5 s on 4 vCPUs (AMD EPYC).", "r²SCAN single point with exchange couplings (4 atoms, 1,728 k-points, spin-polarised): 23 min on 4 vCPUs (Intel Xeon).", "UppASD, classical Heisenberg Monte Carlo temperature scan with the model's ground state and spin waves (2 spins and 2,480 couplings per cell, supercells of some thousands of spins): 7.3 min on 4 vCPUs (AMD EPYC).", "Together these used 2.0 vCPU-hours."]}}